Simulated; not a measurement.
{"formula": "Lu2O2S", "space_group": "P-3m1", "property": "Bader charges", "method": {"name": "r²SCAN, with Bader's analysis of the density", "program": "our DFT code", "known_error": "In our tests on over 100 crystals, our DFT code's and VASP's mean charges of an element differed by 0.01 e in the median, and by about 0.3 e at most, in perchlorates, where our DFT code's match a calculation with all the electrons."}, "notes": ["A Bader charge is not an oxidation state: in a salt it's usually smaller, and in an alloy it also counts how the atoms share the space.", "Our own script averages the atoms' charges, and gives any maximum of the density on a bond between two like atoms of a non-metal or metalloid to those atoms.", "The remaining notes are on the crystal's structure and ground state.", "The gap in r²SCAN is typically 20 to 30% too narrow, by our tests."], "values": {"mean_charges_e": {"Lu": 2.13, "O": -1.42, "S": -1.41}, "mean_basin_volumes_Å3": {"Lu": 12.4, "O": 13.4, "S": 25.2}}, "structure": {"cell": {"a": 3.699, "c": 6.479}, "sites": [["Lu", "2d", "1/3", "2/3", 0.283], ["O", "2d", "1/3", "2/3", 0.6294], ["S", "1a", 0, 0, 0]], "relaxed_in": "r²SCAN", "starting_structure": "a calculated one from the Materials Project"}, "ground_state": {"method": "r²SCAN", "program": "our DFT code", "energy_above_hull_meV_per_atom": 0, "magnetic_order": "none"}, "run_times": {"this_property": ["Our DFT code, r²SCAN single point with Bader charges (5 atoms, 576 k-points): 8 s on 4 vCPUs (AMD EPYC)."]}}